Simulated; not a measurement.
{"formula": "CaWO4", "space_group": "I4_1/a", "property": "the gap in a hybrid made for molecules, with unscreened exchange at long range", "method": {"name": "a long-range corrected hybrid, starting from the crystal as relaxed in r²SCAN", "program": "dft", "settings": {"hybrid": "LC-wPBE"}, "run_in": "LC-ωPBE", "as_run": ["The DFT code calculated the crystal as relaxed in r²SCAN, with no atom moved, in LC-ωPBE, which has no exact exchange at short range and 100% at long range, on PBE."], "in_general": "CAM-B3LYP (Yanai et al., 2004) and LC-ωPBE (Vydrov and Scuseria, 2006) lack a crystal's screening. Spin–orbit coupling and zero-point motion are left out. Allowing for those, in our tests CAM-B3LYP's gaps were 1 to 3 eV too wide in semiconductors and main-group oxides, and LC-ωPBE's 4 to 5, reaching 5 and 7 with partly filled d shells. CAM-B3LYP was within about 1 eV in alkali halides and alkaline-earth fluorides. The DFT code gives the levels and the moments. Our own scripts find the band edges, taking levels between the k-mesh's points from a like hybrid of shorter range."}, "notes": ["The DFT code calculated the crystal as relaxed in r²SCAN, with no atom moved, in LC-ωPBE, which has no exact exchange at short range and 100% at long range, on PBE."], "structure": {"origin_choice": 2, "cell": {"a": 5.241, "c": 11.345}, "sites": [["Ca", "4a", 0, 0.25, 0.125], ["W", "4b", 0, 0.25, 0.625], ["O", "16f", 0.1539, 0.0086, 0.7109]], "relaxed_in": "r²SCAN", "starting_structure": "a measured one from the Crystallography Open Database"}, "values": {"band_gap_by_LC-ωPBE_in_eV": 11.39}, "notes_on_the_results": {"notes": ["Band gap (LC-ωPBE): 11.39 eV, direct, at Γ. r²SCAN's own gap is 4.60 eV, and direct."]}, "run_times": {"this_calculation": ["LC-ωPBE single point (12 atoms, 32 k-points): 11 s on 16 vCPUs (Intel Xeon).", "The DFT code, double-range-separated hybrid single point with band energies (12 atoms, 32 k-points, bands at 3 k-points): 17 s on 16 vCPUs (AMD EPYC).", "Together these used 7.5 vCPU-minutes."]}}